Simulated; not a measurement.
{"formula": "Cu2NiTeO6", "space_group": "I2_12_12_1", "property": "magnetic ground state among collinear orders", "method": {"name": "r²SCAN+U (U = 2.4 eV on Ni)", "program": "dft", "known_error": "On oxides and halides with a U in our tests, it told rightly whether a magnet has a net moment or is an antiferromagnet in 158 of 184, missed measured ordered moments by 0.3 μB on average, and gave an order to 10 of 11 that really have none. Its competing phases and elements may have used any of our builds. Put on one zero, their energies agreed within 0.13 meV per atom in nine of ten, but about one magnetic run in fifty ended in another state."}, "notes": ["The moments are spins alone, and a site's is that within a sphere whose radius is about 0.4 of its atom's shortest bond.", "A label such as Cu1 counts that element's sites, in the structure's order.", "The values with spin–orbit coupling rest on a further run, with no atom moved and the spins started along c. All the others leave it out.", "r²SCAN binds monovalent Cu in oxides too weakly against divalent Cu and the metal, by about 0.1 eV for each Cu atom in our test against measurement. So it makes Cu₂O unstable against CuO and Cu, though the real one is stable."], "caution": "Some of these results are doubtful; see the notes after them.", "values": {"magnetic_order": "ferrimagnetic", "kind_of_order_is_decided_in_this_method": true, "net_moment_μB_per_formula_unit": 1.0, "magnetisation_T": 0.11, "site_moments_μB": {"Cu1": -0.67, "Cu2": -0.67, "Cu3": 0.66, "Cu4": -0.68, "Ni1": 1.68, "Ni2": 1.68, "O5": -0.07}, "with_spin_orbit": {"sizes_of_spin_moments_μB": {"Cu": 0.67, "Ni": 1.68}, "net_spin_moment_μB_per_formula_unit": 1.0}, "without_it_on_the_same_k_points": {"sizes_of_spin_moments_μB": {"Cu": 0.67, "Ni": 1.68}, "net_spin_moment_μB_per_formula_unit": 1.0}, "list_of_orders": [{"order": "the ground state's order (spins opposed in all of the Cu4–Ni2 pairs at 3.11 Å, all of the Cu2–Ni1 pairs at 3.13 Å and all of the Cu1–Ni2 pairs at 3.21 Å)", "energy_meV_per_magnetic_atom": -13.9}, {"order": "spins opposed in half of the Cu4–Ni2 pairs at 3.11 Å, half of the Cu2–Ni1 pairs at 3.13 Å and half of the Cu1–Ni2 pairs at 3.21 Å", "energy_meV_per_magnetic_atom": -10.7}, {"order": "spins opposed in all of the Cu4–Ni2 pairs at 3.11 Å, all of the Cu2–Ni1 pairs at 3.13 Å and none of the Cu1–Ni2 pairs at 3.21 Å", "energy_meV_per_magnetic_atom": -10.6}, {"order": "Cu opposed to Ni (spins opposed in all of the Cu4–Ni2 pairs at 3.11 Å, all of the Cu2–Ni1 pairs at 3.13 Å and all of the Cu1–Ni2 pairs at 3.21 Å)", "energy_meV_per_magnetic_atom": -7.6}, {"order": "parallel spins", "energy_meV_per_magnetic_atom": 0}]}, "structure": {"cell": {"a": 9.518, "b": 9.535, "c": 9.596}, "sites": [["Cu", "4a", 0.0294, 0, 0.25], ["Cu", "4b", 0.25, 0.4711, 0], ["Cu", "4c", 0, 0.25, 0.0274], ["Cu", "4c", 0, 0.25, 0.5298], ["Ni", "4a", 0.539, 0, 0.25], ["Ni", "4b", 0.25, 0.959, 0], ["Te", "8d", 0.2477, 0.2492, 0.2508], ["O", "8d", 0.103, 0.368, 0.1688], ["O", "8d", 0.1077, 0.1287, 0.6659], ["O", "8d", 0.1255, 0.3318, 0.8901], ["O", "8d", 0.1275, 0.1761, 0.3945], ["O", "8d", 0.1746, 0.1031, 0.1333], ["O", "8d", 0.1785, 0.3959, 0.6316]], "relaxed_in": "r²SCAN+U (U = 2.4 eV on Ni)", "starting_structure": "a calculated one from the Materials Project"}, "ground_state": {"method": "r²SCAN+U", "program": "dft", "energy_above_hull_meV_per_atom": 21}, "notes_on_the_results": {"notes": ["By their coarse meshes of k-points, the list's energies can be several meV off.", "Spins are opposed in all of the Cu4–Ni2 pairs at 3.12 Å and in all of the Cu2–Ni1 pairs at 3.14 Å.", "This is the lowest state found from 70 collinear starts. The list's distances and energies, per Cu or Ni atom, are from rougher runs with fewer k-points, on the structure relaxed from parallel spins. With the two compared states relaxed and with the full k-points, this state lies 15.1 meV per Cu or Ni atom below parallel spins. The list leaves out further states, from −10.5 up.", "The crystal has moments on Cu, which has no U, and in our tests on such compounds the gap in r²SCAN+U was typically a third of HSE06's."]}}